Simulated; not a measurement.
{"formula": "MnPdZnGa", "space_group": "F-43m", "property": "plasma frequency and Fermi velocity", "method": {"name": "r²SCAN", "program": "The DFT code and BoltzTraP2 26.3.1", "known_error": "In our tests on 28 metals, its plasma frequencies missed the measured ones by 13% in the median and were mostly too high, most of all in the magnets Fe and FeSn, at 1.7 and 2.6 times the measured."}, "notes": ["BoltzTraP2 interpolated the bands from 120 irreducible k-points. The sums over the Fermi surface are at 300 K, without spin–orbit coupling. The plasma frequency is Drude's, unscreened. All electrons are taken to have one mean free path λ, which isn't calculated. Correlations that make electrons heavier are left out.", "These are the figures of the magnetic order that is given, and can change much with that order.", "The remaining notes are on the crystal's structure and ground state.", "r²SCAN can give a metal moments that are too large, or that the real one lacks, and can choose the wrong order."], "structure": {"cell": {"a": 6.121}, "sites": [["Mn", "4a", 0, 0, 0], ["Pd", "4b", 0.5, 0.5, 0.5], ["Zn", "4c", 0.25, 0.25, 0.25], ["Ga", "4d", 0.75, 0.75, 0.75]], "relaxed_in": "r²SCAN", "starting_structure": "a calculated one from the Alexandria database"}, "values": {"plasma_frequency_eV": 6.64, "rms_fermi_velocity_1e5_m_per_s": 8.41, "resistivity_times_mean_free_path_1e-16_ohm_m2": 10.5, "spin_polarisation_of_current_percent": 64}, "ground_state": {"method": "r²SCAN", "program": "dft", "energy_above_hull_meV_per_atom": 51, "magnetic_order": "ferromagnetic"}, "notes_on_the_results": {"notes": ["The mean plasma frequency is 6.02 eV for the majority spin and 2.81 eV for the minority spin, which add in squares. In these sums the two spins have 0.14 and 0.20 states per eV and atom, with root-mean-square velocities of 11.9 and 4.62 × 10⁵ m/s. With one relaxation time, the current's spin polarisation is 64%, in favour of the majority spin."]}, "run_times": {"this_property": ["r²SCAN single point with band energies, 3 runs (4 atoms, 15×15×15 k-mesh, spin-polarised): from 31 s (bands at 320 k-points) to 43 s (bands at 120 k-points) on 4 vCPUs, summing to 1.9 min.", "BoltzTraP2, band interpolation and Boltzmann transport, 2 runs (4 atoms, 7 bands): 14 s (56 irreducible k-points) and 14 s (120 irreducible k-points) on 4 vCPUs (AMD EPYC).", "Together these used 9.3 vCPU-minutes."]}}